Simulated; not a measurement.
{"property": "capture of carriers at a defect's level", "host": "zircon, ZrSiO₄", "formula": "ZrSiO4", "space_group": "I4_1/amd", "defect": "N on a site of O", "symbol": "N_O", "level": "(+5/+4)", "method": "Every value is calculated by DFT, and not measured, in our plane-wave PAW DFT code. Each is under its method's name: the screened hybrid HSE06; DD-r²SCAN, which is r²SCAN with a share of 1/ε∞ = 0.257 of unscreened exact exchange; the middle-range hybrid HISS; or plain r²SCAN, whose gap is too narrow. The cell has 180 sites, on r²SCAN's lattice, with one mean-value k-point and smooth cutoffs centred on 510 eV (HSE06 and HISS) and 540 eV (DD-r²SCAN and r²SCAN). Each charge's start came from a search of many sites, shapes and spins in r²SCAN and HSE06, on an earlier build. HSE06 relaxed those starts. To find two states that a downhill path joins, one charge's structure is then given the other charge and relaxed. Each method relaxed both states at those spins, and followed each along the line through the minima, with closed shells kept unpolarised. Lower electronic states were searched for at both minima's structures, and not at the other points. The points take a looser SCF tolerance than the default, which moved a test's energy by under 0.2 meV. Where the carrier leaves its orbital on the defect, the difference of the two curves is extended as a straight line. Levels have Kumagai and Oba's correction (Phys. Rev. B 89, 195205), and count from that method's own band edges. The ions beyond the cell are added, as a second vibration that a point charge displaces, to the relaxation energies, Huang–Rhys factors, light, barriers and cross-sections. Cross-sections follow Alkauskas, Yan and Van de Walle (Phys. Rev. B 90, 075202), on each method's anharmonic curves. All take HSE06's electron–phonon coupling with the bands within 26 meV of the edge, uncorrected for the cell's charge, and a point charge's Sommerfeld factor at HSE06's harmonic mean mass. That analysis is by our own code. There is no spin–orbit coupling, dispersion term, vibrational entropy or narrowing of the gap by vibrations.", "lab_check": {"result": "This kind missed most of the marks that were set before it was compared with measurements. Only its levels passed. The figures are HSE06's, mostly for Si, Ge and GaN, and no gate oxide or silicon nitride was checked.", "levels": "Passed in HSE06 and DD-r²SCAN, and missed in the other two. 55 of 57 were found, and missed by 0.13 eV on average (10% of the gap), and by up to 0.67. DD-r²SCAN's missed by 0.13, HISS's by 0.18 and r²SCAN's by 0.28. Differences within a host missed by 0.14 eV, which is 90% of their mean size, though those over 0.2 eV had the right sign in 93% of pairs. The only three in oxides (Ga₂O₃ and ZnO) were all about 0.4 eV too shallow (34 to 71% of their depth). HSE06's gaps of GaN and AlN are 8% too narrow, and the other hybrids' 5 to 16% too wide. Oxides' gaps may be further off.", "relaxation_energies": "Missed. 20 were too large by 0.17 eV on average (53% of the measured mean), as an offset and not a factor, and the other hybrids' were larger still. In GaN about 0.07 eV of that comes from how the measured ones are defined. Changes within a host were good to 28%, and those over 0.1 eV had the right sign in 96% of pairs. Ten phonon energies were 37% too low, largely as they leave out the ions beyond the cell.", "light": "Missed. All 16 energies were too low, by 0.45 eV on average (17%; DD-r²SCAN's missed by 12% and HISS's by 11%) and by up to 1.3 in ZnO, though changes over 0.2 eV within a host all had the right sign. Ten widths in GaN were within 11% on average, but their order was unreliable.", "cross_sections": "Missed badly. 30 of 44 got a value. The 16 that release under three times their relaxation energy were off by a median factor of 10, and by up to 10⁵. The other 14 were off by a median factor of about 6,000, and by up to 10¹⁰ or more, nearly all too low, as were all 7 at attractive centres.", "barriers": "Missed. The cross-sections' own had a value for only 11, which missed by 0.02 eV on average, or as much as their size. Of the 16 classical barriers on the curves, 8 were under 0.1 eV, and the rest were 0.12 to 2.3 eV. So a high barrier or a small cross-section here doesn't show that the real capture is slow."}, "known_error": "A random sample, of 69 levels of 25 defects, was repeated in HSE06 in a cell about twice as large, at one k-point. In gaps over 2 eV the levels moved by 0.3% of the gap on average, the relaxation energies by 1.5% of their mean and the barriers by 5% of theirs. In narrower gaps those were 1.3%, 7% and 27%, the last mostly in a few cases. Cross-sections typically moved under twofold, but at worst by over 10⁵ (in Ge). By the later, fuller set of those repeats, about one in nine distances between the minima, and one in seven Huang–Rhys factors, moved by 10% or more. Searching 26 crossings in all coordinates changed their barriers by about 20% of their mean, and lowered 5 by over 0.1 eV. In a small cell, VASP's HSE06 repeated 172 sums of the two relaxation energies to 0.3% of their mean in the wider gaps, and to 0.5% in the narrower. In one more it ended in another electronic state, and was 55% higher. A barrier that rests on an extended curve is rough. Searching 61 defects again, with three times the random moves, found a lower state at 7 of their 183 stable charges (4%).", "definitions": "Q is the mass-weighted distance along the straight line from the higher charge's minimum (x = 0) to the lower's (x = 1). A charge's relaxation energy is its energy at the other's structure above its own minimum. Its phonon energy is from the cell's curvature along Q about that minimum, and its Huang–Rhys factor counts the phonons in its relaxation. A barrier on the curves is the least classical energy at which the two states meet, with the carrier at its band's edge. Tunnelling or a crossing off the line can make a real activation energy far lower, and a repulsive centre's field adds to it. Marcus's is (released − λ)²/4λ, for the mean relaxation energy λ, where the two are within twofold. A capture is inverted if it releases more than the final charge's relaxation energy. Light's energies are vertical ones, between the level and that band's edge. They're given where they lie in the gap and both charges keep the carrier on the defect, and don't show that it glows. A width is at half height, for a Gaussian. It takes one vibration along the line for all those in the cell, and so is narrower than they would give wherever soft and stiff ones both take part. A cross-section is for direct capture by many phonons alone, into one final structure, and is the coefficient over √(3kT/m), with the density-of-states mass. It leaves out capture through excited or hydrogen-like states, other vibrations, Auger capture and light, so a real one can be far larger. The carrier is taken to be in its band, though many oxides trap holes by themselves. A host's atom between the sites, with an empty site beside it, has sometimes just swung aside by about 1 Å, with its bonds whole. A small v is a vacancy.", "notes_with_values_in_HSE06_unless_they_name_another_method": ["Some of these results are doubtful; see the notes after them."], "band_gap_eV": {"HSE06": 6.46, "DD-r²SCAN": 7.68, "HISS": 7.42, "r²SCAN": 5.24}, "level_above_valence_band_eV": {"HSE06": 2.18, "DD-r²SCAN": 2.65, "HISS": 2.63, "r²SCAN": 1.41}, "distance_between_the_minima_u½Å": {"HSE06": 9.57, "DD-r²SCAN": 9.65, "HISS": 9.65, "r²SCAN": 9.74}, "longest_move_of_an_atom_Å": {"HSE06": 1.31, "DD-r²SCAN": 1.32, "HISS": 1.32, "r²SCAN": 1.32}, "part_of_each_relaxation_energy_from_ions_beyond_the_cell_eV": 0.29, "states": [{"charge": 5, "net_spin_μB": 0, "structure_in_HSE06": "One Si lies between the sites, with 4 O at 1.59 to 1.69 Å. One N lies between the sites, with 2 O at 1.17 to 1.43 Å. A 4-fold site of Si is empty, 1.79 Å from the Si and 1.80 Å from the N. A 3-fold site of O is empty, 2.98 Å from the Si and 1.70 Å from the N. The two empty sites are 1.62 Å apart. Those two atoms are 3.57 Å apart.", "relaxation_energy_eV": {"HSE06": 3.55, "DD-r²SCAN": 3.78, "HISS": 3.91}, "phonon_energy_meV": {"HSE06": 68, "DD-r²SCAN": 69, "HISS": 69}, "Huang_Rhys_factor": {"HSE06": 51.0, "DD-r²SCAN": 53.0, "HISS": 55.0}}, {"charge": 4, "net_spin_μB": 1, "structure_in_HSE06": "One N lies between the sites, with 2 O at 1.35 to 1.38 Å. A 3-fold site of O is empty, 1.60 Å from the N. Of the host's other atoms, these have drawn together: Si–O from 3.31 to 1.68 Å. Of the host's other atoms, these have drawn apart: O–Zr from 2.27 to 3.31 Å.", "relaxation_energy_eV": {"HSE06": 0.48, "DD-r²SCAN": 0.54, "HISS": 0.61}, "phonon_energy_meV": {"HSE06": 61, "DD-r²SCAN": 63, "HISS": 63}, "Huang_Rhys_factor": {"HSE06": 6.0, "DD-r²SCAN": 6.9, "HISS": 8.1}}], "electron_capture": {"reaction": "N_O(+5) + e⁻ → N_O(+4)", "centre": "attractive", "energy_released_eV": {"HSE06": 4.28, "DD-r²SCAN": 5.03, "HISS": 4.78, "r²SCAN": 3.82}, "barrier_on_the_curves_eV": {"HSE06": "over 2.5", "DD-r²SCAN": "over 2.5", "HISS": "over 2.5"}, "emitted_light_eV": {"HSE06": 3.8, "DD-r²SCAN": 4.5, "HISS": 4.17}, "its_width_at_0_K_eV": {"HSE06": 0.41, "DD-r²SCAN": 0.41, "HISS": 0.41}, "doubts_on_the_cross_section": "In HSE06 the capture releases over three times its relaxation energy, where one vibration gives far too little, and other routes usually take over. An attractive centre often captures much faster through its hydrogen-like states.", "direct_multiphonon_cross_section_at_300_K_cm²": {"HSE06": "under 1e-24", "DD-r²SCAN": "under 1e-24", "HISS": "under 1e-24"}, "in_HSE06": {"coupling_eV_per_u½Å": 0.0044, "coupling_taken_at": "N_O(+4)", "Sommerfeld_factor_at_300_K": 120.0}}, "hole_capture": {"reaction": "N_O(+4) + h⁺ → N_O(+5)", "centre": "repulsive", "energy_released_eV": {"HSE06": 2.18, "DD-r²SCAN": 2.65, "HISS": 2.63, "r²SCAN": 1.41}, "absorbed_light_that_frees_the_carrier_eV": {"HSE06": 2.65, "DD-r²SCAN": 3.18, "HISS": 3.24}, "doubts_on_the_cross_section": "A point charge overstates the repulsion of so heavy or weakly screened a carrier.", "direct_multiphonon_cross_section_at_300_K_cm²": {"HSE06": "under 1e-24", "DD-r²SCAN": "under 1e-24", "HISS": "under 1e-24"}, "in_HSE06": {"coupling_eV_per_u½Å": 0.0025, "coupling_taken_at": "N_O(+5)", "Sommerfeld_factor_at_300_K": 6.7e-12}}, "agreement_between_methods": {"the_level_lies": {"in the gap's lower half": "HSE06, DD-r²SCAN, HISS and r²SCAN"}, "the_lower_barrier_on_the_curves_is": {"the hole's": "HSE06, DD-r²SCAN and HISS"}, "the_electron's_capture_is": {"inverted": "HSE06, DD-r²SCAN and HISS"}, "the_hole's_capture_is": {"not inverted": "HSE06, DD-r²SCAN and HISS"}, "range_of_λ_among_the_hybrids_as_percent_of_its_mean": 11}, "atoms_in_HSE06": {"orbital_that_takes_the_carrier": "By Löwdin's projections at x = 0.5 and one k-point, which can make like atoms differ, it has 52% on N1 (mostly p), 26% on O1 (mostly p) and 5% on O8 (mostly p), and 1% on the half of the atoms that is furthest from the defect.", "bonds_and_near_distances_that_change_most_Å_from_+5_to_+4": ["Si1–O6 1.687 → 3.264", "Si1–O1 3.193 → 1.757", "Si1–O10 3.056 → 1.679", "Si1–O5 1.686 → 2.783", "O10–Zr4 2.361 → 3.312", "Zr3–O6 2.570 → 2.267"], "columns": "atom | place at x = 0, in Å from the defect's middle | move to x = 1, in Å | moments at x = 0 and 1, in μB | Bader charges likewise", "nearest_atoms": ["Si1 | -1.33 1.50 0.33 | 1.13 -0.48 0.46 | 0.00 0.01 | 3.29 3.28", "N1 | 1.42 -0.77 0.08 | -0.03 -0.04 -0.16 | 0.00 0.64 | 0.64 0.29", "O1 | 1.31 -0.14 1.07 | -0.08 0.16 -0.09 | 0.00 0.15 | -0.55 -0.99", "O2 | 2.81 -0.93 -0.20 | -0.05 0.00 -0.02 | 0.00 0.08 | -1.00 -1.00", "O3 | -1.32 0.42 1.49 | 0.03 -0.34 -0.07 | 0.00 0.00 | -1.54 -1.54", "O4 | -0.24 1.43 -0.83 | 0.12 0.06 0.11 | 0.00 0.00 | -1.55 -1.56", "O5 | -1.24 3.10 0.83 | -0.01 0.49 -0.14 | 0.00 0.00 | -1.65 -1.54", "O6 | -2.94 1.45 -0.19 | -0.38 0.01 0.10 | 0.00 0.00 | -1.65 -1.53", "Zr1 | -0.07 -3.26 -1.17 | 0.01 0.01 0.02 | 0.00 0.00 | 2.80 2.80", "O7 | -0.02 -1.82 -2.93 | -0.01 0.00 0.00 | 0.00 0.00 | -1.53 -1.54", "O8 | 1.17 -3.04 0.74 | 0.01 -0.14 0.03 | 0.00 0.04 | -1.48 -1.51", "Zr2 | -0.08 0.35 -2.83 | -0.01 0.01 0.02 | 0.00 0.00 | 2.83 2.83", "Si2 | 3.21 0.44 -1.26 | -0.01 -0.01 -0.01 | 0.00 0.02 | 3.29 3.29", "O9 | 1.96 0.41 -2.26 | 0.02 0.02 -0.05 | 0.00 0.01 | -1.53 -1.53", "Zr3 | -3.48 0.15 1.96 | 0.03 0.08 -0.14 | 0.00 0.00 | 2.81 2.83", "O10 | 0.15 2.25 2.90 | -0.02 -0.28 -0.77 | 0.00 0.00 | -1.53 -1.65", "Zr4 | -0.04 3.57 4.84 | -0.01 0.10 0.12 | 0.00 0.00 | 2.83 2.82"]}, "curves_in_HSE06": {"columns": "x | Q in u½Å | the cell's energy in eV above its own minimum, of N_O(+5) | of N_O(+4). Brackets mark a point that the curve leaves out, as one charge's electrons are changing their state there or before it, and a dash one that wasn't obtained.", "points": ["-0.20 | -1.90 | 2.647 | 3.283", "-0.15 | -1.48 | 1.439 | 1.977", "-0.11 | -1.03 | 0.629 | 1.062", "-0.07 | -0.63 | 0.215 | 0.553", "0.00 | 0.00 | 0.000 | 0.184", "0.10 | 0.96 | 0.360 | 0.299", "0.20 | 1.91 | 1.182 | 0.859", "0.30 | 2.87 | 2.154 | 1.543", "0.40 | 3.83 | 3.026 | 2.097", "0.50 | 4.78 | 3.620 | 2.337", "0.60 | 5.74 | 3.853 | 2.186", "0.70 | 6.70 | 3.757 | 1.681", "0.80 | 7.65 | 3.465 | 0.974", "0.90 | 8.61 | 3.200 | 0.307", "1.00 | 9.57 | 3.261 | 0.000", "1.07 | 10.25 | 3.714 | 0.222", "1.12 | 10.67 | 4.241 | 0.625", "1.17 | 11.15 | 5.176 | 1.433", "1.22 | 11.62 | 6.485 | 2.639"]}, "host_crystal": {"primitive_cell_Å": ["3.3114 3.3114 2.9940", "-3.3114 -3.3114 2.9940", "3.3114 -3.3114 -2.9940"], "supercell_matrix": [[-3, -2, -2], [2, 0, -1], [0, -1, 2]], "nearest_image_Å": 13.8, "means_over_directions_in_r²SCAN": {"optical_permittivity": 3.89, "static_permittivity": 12.4, "mean_longitudinal_optical_phonon_meV": 97}, "masses_of_one_band_and_valley_in_HSE06": {"electron": {"density_of_states": 4.3, "harmonic_mean": 3.1}, "hole": {"density_of_states": 3.8, "harmonic_mean": 2.2}}}, "notes_on_the_results": {"notes_with_values_in_HSE06_unless_they_name_another_method": ["In N_O(+5), N has left its site.", "The search for starts, in HSE06 or r²SCAN, met a state well under its own lowest N_O(+5), at this charge or another, in which the host had rearranged further or another defect had formed. That state wasn't taken as a start.", "At the other charge's structure N_O(+5) has a lower electronic state than the one whose values are given: by 0.07 eV in HSE06 (net spin 0 μB) and 0.08 eV in DD-r²SCAN (net spin 0 μB).", "This N_O(+4) lies 1.57 eV above the lowest that was found at that charge, and so is metastable. The level between the two charges' lowest states is at 0.60 eV from the valence band's edge.", "In N_O(+4), N has left its site.", "The search for starts, in HSE06 or r²SCAN, met a state well under its own lowest N_O(+4), at this charge or another, in which the host had rearranged further or another defect had formed. That state wasn't taken as a start.", "In HSE06, DD-r²SCAN, HISS and r²SCAN the charge correction of N_O(+5) is large or fits poorly, so the level is less sure.", "In HSE06, DD-r²SCAN and HISS the bound on the electron's barrier holds only on this straight line. Two parabolas with the mean relaxation energy would cross at under half that height, so a bent path may be far lower.", "In HSE06, DD-r²SCAN and HISS a curve has a hump between the minima, so the straight line is a poor path, and its barriers, phonon energies and cross-sections may be far off.", "In HISS the charge correction of N_O(+4) is large or fits poorly, so the level is less sure.", "In r²SCAN the two states didn't keep one localised orbital and their own minima along the line, so there are no curves."]}, "run_times": ["HSE06 relaxation and search for lower electronic states in our DFT code, 4 runs (180 atoms): 24 to 58 s each on one H100.", "HSE06 in our DFT code: both charges' relaxations, the points of both curves, and the searches for lower electronic states (180 atoms): 326 s on one H100.", "HSE06 relaxation of the perfect supercell, and band edges in the primitive cell, in our DFT code (180 atoms): 14 s on one H100.", "HSE06 electron–phonon couplings with the band edges in our DFT code (180 atoms): 190 s on one H100.", "DD-r²SCAN in our DFT code: both charges' relaxations, the points of both curves, and the searches for lower electronic states (180 atoms): 363 s on one H100.", "DD-r²SCAN relaxation of the perfect supercell, and band edges in the primitive cell, in our DFT code (180 atoms): 16 s on one H100.", "HISS in our DFT code: both charges' relaxations, the points of both curves, and the searches for lower electronic states (180 atoms): 357 s on one H100.", "HISS relaxation of the perfect supercell, and band edges in the primitive cell, in our DFT code (180 atoms): 27 s on one H100.", "r²SCAN in our DFT code: both charges' relaxations, the points of both curves, and the searches for lower electronic states (180 atoms): 1,497 s on 32 vCPUs (AMD EPYC 9755).", "r²SCAN relaxation of the perfect supercell, and band edges in the primitive cell, in our DFT code (180 atoms): 18 s on 32 vCPUs (AMD EPYC)."]}